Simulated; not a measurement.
{"formula": "La4Ir2Sn3Ge2", "space_group": "C2/m", "property": "Mössbauer parameters", "of": {"nucleus": "119Sn"}, "method": {"name": "r²SCAN", "program": "dft", "known_error": "In our tests its isomer shifts missed 27 measured ones by 0.12 mm/s on average, and its splittings were typically a quarter off, and too large for tin(II)."}, "notes": ["The parameters are for atoms at rest. Velocities are for the γ ray of 23.87 keV. The splitting has the sign of eQVzz, for the excited level's tabulated quadrupole moment Q of −132 mb (Stone, IAEA, INDC(NDS)-0833, 2021). A site's number counts its element's sites in the structure's order.", "The isomer shift is against CaSnO₃ or SnO₂, from the density at the nucleus by a straight line that is fitted to the measured shifts of 27 sites. How well it ranks similar crystals hasn't been tested.", "Spin–orbit coupling is left out, which can move the gradients at and beside Ir and Sn. In our tests it moved some heavy elements' by next to nothing, and Bi's in Bi₂Se₃ by over half.", "Where the asymmetry is near 1, the signs and Vzz's axis say little."], "structure": {"cell": {"a": 14.42, "b": 4.578, "c": 10.89, "beta": 128.1}, "sites": [["La", "4i", 0.0696, 0, 0.738], ["La", "4i", 0.3321, 0, 0.7221], ["Ir", "4i", 0.2295, 0, 0.1304], ["Sn", "2a", 0, 0, 0], ["Sn", "4i", 0.3783, 0, 0.4494], ["Ge", "4i", 0.3422, 0, 0.0184]], "relaxed_in": "r²SCAN", "starting_structure": "a calculated one, made by putting other elements into a structure from the Materials Project or the Crystallography Open Database and relaxing it with the learned potential PET-OMat"}, "values": {"sites": {"Sn1": {"isomer_shift_mm_per_s": 1.93, "quadrupole_splitting_mm_per_s": 2.01, "Vzz_1e21_V_per_m2": -21.8, "asymmetry": 0.85, "Vzz_axis": "at 45° to its shortest bond (to Ir)"}, "Sn2": {"isomer_shift_mm_per_s": 1.88, "quadrupole_splitting_mm_per_s": -1.03, "Vzz_1e21_V_per_m2": 12.3, "asymmetry": 0.24, "Vzz_axis": "towards a neighbouring Sn"}}, "mean_isomer_shift_mm_per_s": 1.9}, "ground_state": {"method": "r²SCAN", "program": "dft", "energy_above_hull_meV_per_atom": 54, "magnetic_order": "none"}, "notes_on_the_results": {"notes": ["By Löwdin's projections, Sn1's valence shell holds 1.39 s and 2.74 p electrons, of which the p orbital along the axis of Vzz holds 1.07 electrons, and the two across it 0.83 each on average; Sn2's valence shell holds 1.38 s and 3.00 p electrons, of which the p orbital along the axis of Vzz holds 0.89 electrons, and the two across it 1.06 each on average. These counts move charge from anions to cations, so they compare only between sites with like neighbours, and to about 0.03 electron. In our tests such counts followed large changes of a gradient, but not always those of about 10%. In a few test crystals an s electron was worth about +3.6 mm/s of shift, and a p electron −0.4."]}, "run_times": {"this_property": ["r²SCAN single point with electric field gradients, 2 runs (11 atoms): 17 s (375 k-points) and 32 s (756 k-points) on 16 vCPUs (AMD EPYC).", "r²SCAN single point (11 atoms, 375 k-points): 28 s on 16 vCPUs (AMD EPYC).", "Together these used 21 vCPU-minutes."]}}